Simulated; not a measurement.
{"formula": "SrSeO3", "space_group": "Pnma", "property": "infrared spectrum", "method": {"name": "r²SCAN, from the harmonic vibrations at Γ and the Born charges", "program": "dft", "known_error": "In our tests of r²SCAN on 200 measured infrared and Raman lines of 41 crystals, half of the frequencies were within 1.6% and nine in ten within 7%, soft ones worst, but no intensity was compared with a measurement."}, "notes": ["By symmetry, the optical modes are 9Ag + 6B1g + 9B2g + 6B3g, seen in Raman spectra alone; 8B1u + 5B2u + 8B3u, seen in infrared spectra alone; and 6Au, seen in neither.", "Only a few kinds of bond are examined in naming a mode's motion, so it may also stretch others.", "The lines are at their harmonic, transverse frequencies. Stability away from Γ wasn't calculated. Intensities are areas, averaged over directions and for a mole of the formula as it's written. A relative one has the largest as 100, and is null where symmetry forbids the line. Brackets give the direction of the field that is absorbed. Only the main shares of the kinetic energy are given.", "The remaining notes are on the crystal's structure and ground state.", "The gap in r²SCAN is typically 20 to 30% too narrow, by our tests."], "values": {"infrared_active_lines": 21, "strongest_line_cm-1": 705, "its_intensity_km_per_mol": 612, "total_intensity_km_per_mol": 2240, "highest_polar_longitudinal_frequency_cm-1": 821, "lines": [{"frequency_cm-1": 43, "symmetry": "Au", "relative_intensity": null, "raman_active": false, "kinetic_energy": "Se 52%, O 41%", "motion": "shifts SeO₃ groups"}, {"frequency_cm-1": 44, "symmetry": "B3g", "relative_intensity": null, "raman_active": true, "kinetic_energy": "Sr 77%, O 19%"}, {"frequency_cm-1": 58, "symmetry": "Ag", "relative_intensity": null, "raman_active": true, "kinetic_energy": "Sr 40%, Se 37%, O 23%", "motion": "shifts SeO₃ groups"}, {"frequency_cm-1": 68, "symmetry": "B3u (∥ a)", "relative_intensity": 0, "raman_active": false, "kinetic_energy": "Sr 42%, Se 40%, O 17%", "motion": "shifts SeO₃ groups"}, {"frequency_cm-1": 73, "symmetry": "B2u (∥ b)", "relative_intensity": 14, "raman_active": false, "kinetic_energy": "O 49%, Sr 37%"}, {"frequency_cm-1": 83, "symmetry": "B1g", "relative_intensity": null, "raman_active": true, "kinetic_energy": "Sr 59%, Se 30%"}, {"frequency_cm-1": 86, "symmetry": "B2g", "relative_intensity": null, "raman_active": true, "kinetic_energy": "Se 42%, Sr 38%, O 19%", "motion": "shifts SeO₃ groups"}, {"frequency_cm-1": 89, "symmetry": "Au", "relative_intensity": null, "raman_active": false, "kinetic_energy": "Sr 64%, O 35%"}, {"frequency_cm-1": 92, "symmetry": "B3g", "relative_intensity": null, "raman_active": true, "kinetic_energy": "Se 59%, O 40%", "motion": "shifts SeO₃ groups"}, {"frequency_cm-1": 104, "symmetry": "B2g", "relative_intensity": null, "raman_active": true, "kinetic_energy": "Se 41%, Sr 40%, O 20%"}, {"frequency_cm-1": 110, "symmetry": "B1g", "relative_intensity": null, "raman_active": true, "kinetic_energy": "Se 39%, O 37%, Sr 24%", "motion": "shifts SeO₃ groups"}, {"frequency_cm-1": 113, "symmetry": "Ag", "relative_intensity": null, "raman_active": true, "kinetic_energy": "Sr 63%, Se 27%"}, {"frequency_cm-1": 120, "symmetry": "Ag", "relative_intensity": null, "raman_active": true, "kinetic_energy": "Sr 52%, Se 33%"}, {"frequency_cm-1": 123, "symmetry": "B1u (∥ c)", "relative_intensity": 0, "raman_active": false, "kinetic_energy": "Sr 58%, Se 23%, O 19%"}, {"frequency_cm-1": 127, "symmetry": "B2g", "relative_intensity": null, "raman_active": true, "kinetic_energy": "Sr 66%, Se 22%"}, {"frequency_cm-1": 140, "symmetry": "B1u (∥ c)", "relative_intensity": 3, "raman_active": false, "kinetic_energy": "Sr 46%, Se 40%"}, {"frequency_cm-1": 141, "symmetry": "B3u (∥ a)", "relative_intensity": 7, "raman_active": false, "kinetic_energy": "Sr 58%, Se 27%, O 16%"}, {"frequency_cm-1": 142, "symmetry": "B1u (∥ c)", "relative_intensity": 11, "raman_active": false, "kinetic_energy": "Sr 46%, Se 40%"}, {"frequency_cm-1": 156, "symmetry": "B3u (∥ a)", "relative_intensity": 16, "raman_active": false, "kinetic_energy": "Sr 58%, Se 28%"}, {"frequency_cm-1": 156, "symmetry": "Au", "relative_intensity": null, "raman_active": false, "kinetic_energy": "O 61%, Sr 28%", "motion": "turns SeO₃ groups"}, {"frequency_cm-1": 160, "symmetry": "Ag", "relative_intensity": null, "raman_active": true, "kinetic_energy": "Se 43%, Sr 36%, O 21%", "motion": "shifts SeO₃ groups"}, {"frequency_cm-1": 171, "symmetry": "B3g", "relative_intensity": null, "raman_active": true, "kinetic_energy": "O 80%, Sr 16%", "motion": "turns SeO₃ groups"}, {"frequency_cm-1": 175, "symmetry": "B1g", "relative_intensity": null, "raman_active": true, "kinetic_energy": "O 87%", "motion": "turns SeO₃ groups"}, {"frequency_cm-1": 176, "symmetry": "B2g", "relative_intensity": null, "raman_active": true, "kinetic_energy": "Sr 37%, O 32%, Se 31%"}, {"frequency_cm-1": 176, "symmetry": "B2u (∥ b)", "relative_intensity": 6, "raman_active": false, "kinetic_energy": "O 67%, Sr 22%", "motion": "turns SeO₃ groups"}, {"frequency_cm-1": 194, "symmetry": "B2u (∥ b)", "relative_intensity": 9, "raman_active": false, "kinetic_energy": "O 91%", "motion": "turns SeO₃ groups"}, {"frequency_cm-1": 194, "symmetry": "B1g", "relative_intensity": null, "raman_active": true, "kinetic_energy": "O 94%", "motion": "turns SeO₃ groups"}, {"frequency_cm-1": 200, "symmetry": "Ag", "relative_intensity": null, "raman_active": true, "kinetic_energy": "O 89%", "motion": "turns SeO₃ groups"}, {"frequency_cm-1": 209, "symmetry": "B3g", "relative_intensity": null, "raman_active": true, "kinetic_energy": "O 88%", "motion": "turns SeO₃ groups"}, {"frequency_cm-1": 210, "symmetry": "Au", "relative_intensity": null, "raman_active": false, "kinetic_energy": "O 92%", "motion": "turns SeO₃ groups"}, {"frequency_cm-1": 224, "symmetry": "B2g", "relative_intensity": null, "raman_active": true, "kinetic_energy": "O 73%, Sr 16%", "motion": "turns SeO₃ groups"}, {"frequency_cm-1": 231, "symmetry": "B1u (∥ c)", "relative_intensity": 7, "raman_active": false, "kinetic_energy": "O 90%", "motion": "turns SeO₃ groups"}, {"frequency_cm-1": 240, "symmetry": "B3u (∥ a)", "relative_intensity": 1, "raman_active": false, "kinetic_energy": "O 94%", "motion": "turns SeO₃ groups"}, {"frequency_cm-1": 361, "symmetry": "Au", "relative_intensity": null, "raman_active": false, "kinetic_energy": "O 89%", "motion": "bends SeO₃ groups"}, {"frequency_cm-1": 364, "symmetry": "B1g", "relative_intensity": null, "raman_active": true, "kinetic_energy": "O 91%", "motion": "bends SeO₃ groups"}, {"frequency_cm-1": 369, "symmetry": "B2u (∥ b)", "relative_intensity": 8, "raman_active": false, "kinetic_energy": "O 90%", "motion": "bends SeO₃ groups"}, {"frequency_cm-1": 371, "symmetry": "B3g", "relative_intensity": null, "raman_active": true, "kinetic_energy": "O 92%", "motion": "bends SeO₃ groups"}, {"frequency_cm-1": 389, "symmetry": "Ag", "relative_intensity": null, "raman_active": true, "kinetic_energy": "O 90%", "motion": "bends SeO₃ groups"}, {"frequency_cm-1": 393, "symmetry": "B1u (∥ c)", "relative_intensity": 14, "raman_active": false, "kinetic_energy": "O 90%", "motion": "bends SeO₃ groups"}, {"frequency_cm-1": 404, "symmetry": "B2g", "relative_intensity": null, "raman_active": true, "kinetic_energy": "O 90%", "motion": "bends SeO₃ groups"}, {"frequency_cm-1": 406, "symmetry": "B3u (∥ a)", "relative_intensity": 11, "raman_active": false, "kinetic_energy": "O 90%", "motion": "bends SeO₃ groups"}, {"frequency_cm-1": 441, "symmetry": "B3u (∥ a)", "relative_intensity": 22, "raman_active": false, "kinetic_energy": "O 75%, Se 25%", "motion": "bends SeO₃ groups"}, {"frequency_cm-1": 456, "symmetry": "Ag", "relative_intensity": null, "raman_active": true, "kinetic_energy": "O 81%, Se 19%", "motion": "bends SeO₃ groups"}, {"frequency_cm-1": 461, "symmetry": "B1u (∥ c)", "relative_intensity": 15, "raman_active": false, "kinetic_energy": "O 80%, Se 19%", "motion": "bends SeO₃ groups"}, {"frequency_cm-1": 476, "symmetry": "B2g", "relative_intensity": null, "raman_active": true, "kinetic_energy": "O 84%, Se 16%", "motion": "bends SeO₃ groups"}, {"frequency_cm-1": 705, "symmetry": "B2u (∥ b)", "relative_intensity": 100, "raman_active": false, "kinetic_energy": "O 80%, Se 20%", "motion": "stretches Se–O antisymmetrically"}, {"frequency_cm-1": 710, "symmetry": "B3g", "relative_intensity": null, "raman_active": true, "kinetic_energy": "O 80%, Se 20%", "motion": "stretches Se–O antisymmetrically"}, {"frequency_cm-1": 724, "symmetry": "B3u (∥ a)", "relative_intensity": 23, "raman_active": false, "kinetic_energy": "O 82%, Se 18%", "motion": "stretches Se–O antisymmetrically"}, {"frequency_cm-1": 734, "symmetry": "Au", "relative_intensity": null, "raman_active": false, "kinetic_energy": "O 81%, Se 19%", "motion": "stretches Se–O antisymmetrically"}, {"frequency_cm-1": 738, "symmetry": "B1g", "relative_intensity": null, "raman_active": true, "kinetic_energy": "O 80%, Se 20%", "motion": "stretches Se–O antisymmetrically"}, {"frequency_cm-1": 742, "symmetry": "B1u (∥ c)", "relative_intensity": 79, "raman_active": false, "kinetic_energy": "O 83%, Se 17%", "motion": "stretches Se–O antisymmetrically"}, {"frequency_cm-1": 742, "symmetry": "Ag", "relative_intensity": null, "raman_active": true, "kinetic_energy": "O 82%, Se 17%", "motion": "stretches Se–O antisymmetrically"}, {"frequency_cm-1": 745, "symmetry": "B2g", "relative_intensity": null, "raman_active": true, "kinetic_energy": "O 83%, Se 17%", "motion": "stretches Se–O antisymmetrically"}, {"frequency_cm-1": 795, "symmetry": "B3u (∥ a)", "relative_intensity": 18, "raman_active": false, "kinetic_energy": "O 89%", "motion": "stretches Se–O symmetrically"}, {"frequency_cm-1": 808, "symmetry": "Ag", "relative_intensity": null, "raman_active": true, "kinetic_energy": "O 88%", "motion": "stretches Se–O symmetrically"}, {"frequency_cm-1": 809, "symmetry": "B2g", "relative_intensity": null, "raman_active": true, "kinetic_energy": "O 88%", "motion": "stretches Se–O symmetrically"}, {"frequency_cm-1": 817, "symmetry": "B1u (∥ c)", "relative_intensity": 0, "raman_active": false, "kinetic_energy": "O 87%", "motion": "stretches Se–O"}]}, "structure": {"cell": {"a": 12.519, "b": 5.475, "c": 4.467}, "sites": [["Sr", "4c", 0.1498, 0.25, 0.0279], ["Se", "4c", 0.421, 0.25, 0.9983], ["O", "4c", 0.4452, 0.25, 0.6241], ["O", "8d", 0.1647, 0.5103, 0.5331]], "relaxed_in": "r²SCAN", "starting_structure": "a calculated one from the Materials Project"}, "ground_state": {"method": "r²SCAN", "program": "dft", "energy_above_hull_meV_per_atom": 0, "magnetic_order": "none"}, "notes_on_the_results": {"notes": ["The Born charges, as means over directions and each element's atoms, are 2.57 for Sr, 2.46 for Se and −1.68 for O. A line's dipole needn't follow from the mean Born charges, since their principal values run from 1.62 to 2.93 for Se and from −2.73 to −1.14 for O."]}, "run_times": {"this_property": ["r²SCAN DFPT Γ-point phonons, permittivity and Born charges with their ground state (20 atoms, 40 k-points, further k-points of its own for the field's response): 56 s on 16 vCPUs (AMD EPYC)."]}}